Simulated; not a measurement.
{"formula": "LiAgPbBr4", "space_group": "Imma", "property": "refractive index and optical absorption", "method": {"name": "r²SCAN+rVV10 by independent particles, moved to HSE06's gap, without excitons, local fields, phonons or spin–orbit coupling", "program": "dft", "known_error": "In our tests on 54 crystals with direct gaps over 1.2 eV, it missed the refractive index measured below the gap by 3% on average, while Abbe numbers were about a quarter too high, and absorption near the edge was often only half the measured."}, "notes": ["If p, d or f levels of Pb form a band edge, spin–orbit coupling mixes them, which can brighten a weak or forbidden transition, though not one that parity forbids, and can shrink the spread between polarisations.", "The onsets share the error of HSE06's gap. In our tests on ten halides of Tl or Pb, HSE06 without spin–orbit coupling missed the measured gap by 0.3 eV on average, either way.", "In our tests on five halides of Tl or Pb, HSE06's gap with the coupling was 0.4 to 1.0 eV narrower than the measured one.", "Coordinates of k are in the reciprocal axes of the conventional cell.", "The remaining notes are on the crystal's structure and ground state.", "r²SCAN+rVV10 puts Cu's and Ag's filled d levels too high, so such a compound's gap is typically 1 to 2 eV too narrow, and can close.", "With spin–orbit coupling a gap in r²SCAN+rVV10 is usually too narrow, so it needn't be nearer the real one than the gap without."], "caution": "Some of these results are doubtful; see the notes after them.", "structure": {"cell": {"a": 8.099, "b": 8.626, "c": 11.692}, "sites": [["Li", "4c", 0.25, 0.25, 0.25], ["Ag", "4e", 0, 0.25, 0.6621], ["Pb", "4a", 0, 0, 0], ["Br", "8h", 0, 0.0338, 0.2553], ["Br", "8i", 0.2407, 0.25, 0.4923]], "relaxed_in": "r²SCAN+rVV10", "starting_structure": "a calculated one from the Alexandria database"}, "values": {"refractive_index_at_long_wavelengths": 2.07, "electronic_permittivity": 4.27, "refractive_index_at_589_nm": 2.15, "refractive_index_at_589_nm_by_polarisation": {"along a": 2.12, "along b": 2.18, "along c": 2.14}, "birefringence_at_long_wavelengths": 0.052, "birefringence_at_589_nm": 0.057, "abbe_number": 18, "onset_of_direct_absorption_at_1_per_μm_eV": 3.93, "onset_above_band_gap_eV": 0.16, "onset_of_direct_absorption_at_10_per_μm_eV": 4.25, "direct_absorption_at_589_nm_per_μm": 0, "efficiency_of_an_ideal_solar_cell_0.5_μm_thick_by_direct_absorption_percent": 0.1}, "ground_state": {"method": "r²SCAN+rVV10", "program": "dft", "energy_above_hull_meV_per_atom": 46, "magnetic_order": "none"}, "notes_on_the_results": {"notes": ["Every transition is moved up by 0.56 eV, which makes the least direct gap 3.91 eV, as in HSE06. The band gap in HSE06 is 3.77 eV, and without phonons nothing is absorbed between the two.", "The transition across r²SCAN+rVV10's least direct gap, at the zone-boundary point k = (0.5, 0, 0.5), is weak: its Kane energy 2|p|²/m is 0.87 eV, as a mean over polarisations (1.3 along a, 0.00 along b and 1.4 along c). The first transition at that point whose mean Kane energy is 1 eV or more lies 0.28 eV higher.", "Some polarisation reaches 1 per μm at 3.92 eV, and at 4.05 eV all of them do, a spread of 0.13 eV. By axis, it is first reached at 3.92 eV along a, 4.05 eV along b and 3.92 eV along c.", "Up to 11 eV, the mean ε₂, smoothed by 0.1 eV, has peaks of 6.5 at 5.8 eV and 4.0 at 8.4 eV.", "Spin–orbit coupling, which is left out, narrows the least direct gap by 0.46 eV, and may move the onsets by as much."]}, "run_times": {"this_property": ["HSE06 single point with band energies (14 atoms, 16 k-points, bands at 4 k-points): 19 s on 16 vCPUs (Intel Xeon).", "r²SCAN+rVV10 single point with independent-particle optics (14 atoms, 48 k-points, 137 bands, k·p interpolation between the k-points): 2.4 min on 4 vCPUs (Intel Xeon).", "r²SCAN+rVV10 single point with independent-particle optics (14 atoms, 48 k-points, 1 k-point for the optics, 31 empty bands): 61 s on 4 vCPUs (Intel Xeon).", "Together these used 19 vCPU-minutes."]}}